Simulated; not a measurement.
{"formula": "VMnP2", "space_group": "Pmc2_1", "property": "magnetic ground state among collinear orders", "method": {"name": "r²SCAN", "program": "dft", "known_error": "On metals of V to Ni other than oxides and halides in our tests, it told rightly whether a magnet has a net moment or is an antiferromagnet in 82 of 96, made strong magnets' net moments 14% too large on average, and gave moments to 13 of 22 that have no magnetic order. Its competing phases and elements may have used any of our builds. Put on one zero, their energies agreed within 0.13 meV per atom in nine of ten, but about one magnetic run in fifty ended in another state."}, "notes": ["The moments are spins alone, and a site's is that within a sphere whose radius is about 0.4 of its atom's shortest bond.", "A label such as P1 counts that element's sites, in the structure's order.", "Plain r²SCAN's moments in the antiferromagnetic metals that we tested were about right where the measured ones are large, but 1 to 2 μB too high where those are about 2 μB or less. Plain r²SCAN also gives moments, small or large, to many metals that have no magnetic order."], "caution": "Some of these results are doubtful; see the notes after them.", "values": {"magnetic_order": "antiferromagnetic", "kind_of_order_is_decided_in_this_method": false, "net_moment_μB_per_formula_unit": 0.0, "site_moments_μB": {"V": [1.23, -1.23, 1.08, -1.08], "Mn": [2.89, -2.89, 2.73, -2.73], "P1": [0.09, -0.09, 0.03, -0.03], "P2": [0.05, -0.05]}, "list_of_orders": [{"order": "parallel spins on Mn with V opposed (0.7 μB on V)", "energy_meV_per_magnetic_atom": 0}, {"order": "spins opposed in half of the V–V pairs at 2.81 Å, none of the Mn–Mn pairs at 2.83 Å, all of the Mn–V pairs at 2.88 Å and half at 3.99 Å (0.8 μB on V)", "energy_meV_per_magnetic_atom": 8.6}, {"order": "spins opposed in all of the V–V pairs at 2.81 Å, none of the Mn–Mn pairs at 2.83 Å, all of the Mn–V pairs at 2.88 Å and none at 3.99 Å (0.8 μB on V)", "energy_meV_per_magnetic_atom": 14.5}, {"order": "the ground state's order (spins opposed in half of the V–V pairs at 2.81 Å, half of the Mn–Mn pairs at 2.83 Å, all of the Mn–V pairs at 2.88 Å and none at 3.99 Å)", "energy_meV_per_magnetic_atom": 23}]}, "structure": {"cell": {"a": 3.326, "b": 5.979, "c": 5.575}, "sites": [["V", "2a", 0, 0.0351, 0], ["Mn", "2b", 0.5, 0.4621, 0.0074], ["P", "2a", 0, 0.3332, 0.2884], ["P", "2b", 0.5, 0.1744, 0.7208]], "relaxed_in": "r²SCAN", "starting_structure": "a calculated one from the Materials Project"}, "ground_state": {"method": "r²SCAN", "program": "dft", "energy_above_hull_meV_per_atom": 20}, "notes_on_the_results": {"notes": ["By their coarse meshes of k-points, the list's energies can be several meV off.", "The magnetic order is undecided, since the lowest states are too close to rank with confidence. One of them has a net moment of 1.9 μB per formula unit, and the values are for another. Spins are opposed in half of the V–V pairs at 2.82 Å and in half of the Mn–Mn pairs at 2.82 Å. The spins form (011) layers 1.7 to 2.3 Å apart, two up and two down.", "This is the lowest state found from 20 collinear starts. The list's distances and energies, per V or Mn atom, are from rougher runs with fewer k-points, on the structure relaxed from parallel spins. With the two compared states relaxed and with the full k-points, this state lies 3.1 meV per V or Mn atom below the state whose large Mn spins are parallel. The list leaves out further states, from +31 up.", "In its magnetic order, a distortion shifts atoms by up to 0.02 Å, which is averaged out in the structure that is given."]}}